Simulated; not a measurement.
{"formula": "RbCoCl3", "space_group": "P6_3/mmc", "property": "magnetic ground state among collinear orders", "method": {"name": "r²SCAN+U+rVV10 (U = 2.3 eV on Co)", "program": "dft", "known_error": "On oxides and halides with a U in our tests, it told rightly whether a magnet has a net moment or is an antiferromagnet in 158 of 184, missed measured ordered moments by 0.3 μB on average, and gave an order to 10 of 11 that really have none. Its competing phases and elements may have used one too. Put on one zero, their energies agreed within 0.13 meV per atom in nine of ten, but about one magnetic run in fifty ended in another state."}, "notes": ["The moments are spins alone, and a site's is that within a sphere whose radius is about 0.4 of its atom's shortest bond.", "In our tests on five chlorides and bromides, the gap in r²SCAN with a U was up to 1.5 eV too narrow."], "caution": "Some of these results are doubtful; see the notes after them.", "values": {"magnetic_order": "antiferromagnetic", "kind_of_order_is_decided_in_this_method": true, "net_moment_μB_per_formula_unit": 0.0, "site_moments_μB": {"Co": [2.66, -2.66]}, "list_of_orders": [{"order": "the ground state's order (spins opposed in all of the Co–Co pairs at 2.97 Å and 2/3 at 6.94 Å)", "energy_meV_per_magnetic_atom": -10.1}, {"order": "spins opposed in all of the Co–Co pairs at 2.97 Å and none at 6.94 Å", "energy_meV_per_magnetic_atom": -9.4}, {"order": "spins opposed in half of the Co–Co pairs at 2.97 Å and 2/3 at 6.94 Å", "energy_meV_per_magnetic_atom": -6.0}, {"order": "spins opposed in half of the Co–Co pairs at 2.97 Å and none at 6.94 Å", "energy_meV_per_magnetic_atom": -5.0}, {"order": "parallel spins", "energy_meV_per_magnetic_atom": 0}]}, "structure": {"cell": {"a": 6.951, "c": 5.897}, "sites": [["Rb", "2c", "1/3", "2/3", 0.25], ["Co", "2a", 0, 0, 0], ["Cl", "6h", 0.8378, 0.6756, 0.25]], "relaxed_in": "r²SCAN+U+rVV10 (U = 2.3 eV on Co)", "starting_structure": "a calculated one from the Materials Project"}, "measured": ["The measured magnetic order is antiferromagnetic, at 1.5 K, by neutron diffraction, on a powder (Hänni et al., arXiv:2102.01099, 2021).", "The measured ordered moment of its Co atoms is 3.19 ± 0.14 μB, the moment's component along c, at 1.5 K, by neutron diffraction, on a powder (Hänni et al., arXiv:2102.01099, 2021).", "A real order can be non-collinear, or repeat over a longer distance than any of the few arrangements that are calculated.", "An ordered moment that is measured by neutrons includes the orbital part, and in an antiferromagnet is lowered by zero-point fluctuations of the spins, while a calculated one is the spin within a sphere."], "ground_state": {"method": "r²SCAN+U+rVV10", "program": "dft", "energy_above_hull_meV_per_atom": 0}, "notes_on_the_results": {"notes": ["By their coarse meshes of k-points, the list's energies can be several meV off.", "Spins are opposed in all of the Co–Co pairs at 2.95 Å. The spins form alternating (102) layers, 2.6 Å apart.", "This is the lowest state found from seven collinear starts. The list's distances and energies, per Co, are from rougher runs with fewer k-points, on the structure relaxed from parallel spins. With the two compared states relaxed and with the full k-points, this state lies 10.9 meV per Co below parallel spins. The list leaves out further states, from −1.3 up.", "The electrons with a U may settle in several states, and this is the lowest that a search found in this cell."]}}